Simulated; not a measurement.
{"formula": "C16H12Cl4N2O2", "space_group": "C2/c", "property": "effective masses", "method": {"name": "r²SCAN+rVV10 without spin–orbit coupling or phonons, as the bare bands' conductivity masses, averaged over each edge's carriers at 300 K", "program": "The DFT code and BoltzTraP2 26.3.1"}, "notes": ["A carrier's mass is the harmonic mean over directions.", "The distance to the next band is the least at one k-point, among the states within 0.1 eV of the edge.", "A density-of-states mass gives the effective density of states at 300 K, and can lie under the conductivity mass where a band isn't parabolic.", "Coordinates of k are in the reciprocal axes of the conventional cell."], "caution": "Some of these results are doubtful; see the notes after them.", "structure": {"cell": {"a": 19.154, "b": 10.092, "c": 8.829, "beta": 114.04}, "sites": [["C", "8f", 0.063, 0.2423, 0.1459], ["C", "8f", 0.0753, 0.3751, 0.1745], ["C", "8f", 0.0943, 0.15, 0.2757], ["C", "8f", 0.1219, 0.421, 0.3349], ["C", "8f", 0.1393, 0.1935, 0.4325], ["C", "8f", 0.1388, 0.4424, 0.8546], ["C", "8f", 0.1577, 0.3309, 0.4728], ["C", "8f", 0.2122, 0.7451, 0.5107], ["H", "8f", 0.0523, 0.4458, 0.0738], ["H", "8f", 0.0832, 0.0453, 0.251], ["H", "8f", 0.1122, 0.3756, 0.7504], ["H", "8f", 0.1683, 0.1953, 0.9163], ["H", "8f", 0.2113, 0.4597, 0.0871], ["H", "8f", 0.2209, 0.2195, 0.134], ["O", "8f", 0.2016, 0.3699, 0.6163], ["N", "8f", 0.1872, 0.3911, 0.9931], ["Cl", "8f", 0.0105, 0.1859, 0.9452], ["Cl", "8f", 0.1786, 0.0794, 0.5914]], "relaxed_in": "r²SCAN+rVV10", "starting_structure": "a measured one from the Crystallography Open Database"}, "values": {"electron_mass_mₑ": 2.0, "electron_masses_by_direction_mₑ": {"at 8° from the normal to the ab plane": 1.5, "at 8° from a": 2.2, "along b": 2.4}, "electron_density_of_states_mass_mₑ": 1.7, "effective_density_of_conduction_states_at_300_K_per_cm3": 5.6e+19, "conduction_bottom_at": "Γ", "distance_to_the_next_conduction_band_eV": 0.23, "hole_mass_mₑ": 13, "hole_masses_by_direction_mₑ": {"along b": 9.3, "at 8° from the normal to the bc plane": 14, "at 8° from c": 20}, "hole_density_of_states_mass_mₑ": 8.8, "effective_density_of_valence_states_at_300_K_per_cm3": 6.6e+20, "valence_top_at": "zone-boundary point k = (1, 0, 0)", "distance_to_the_next_valence_band_eV": 0.0}, "ground_state": {"method": "r²SCAN+rVV10", "program": "dft", "energy_above_hull_meV_per_atom": 300, "magnetic_order": "none"}, "notes_on_the_results": {"notes": ["The remaining notes are on the crystal's structure and ground state.", "Its volume ends 7% smaller than in the measured structure from which it began. The calculation leaves out thermal and zero-point expansion.", "In our tests on crystals of molecules, so narrow a gap in r²SCAN+rVV10 was typically 25 to 40% narrower than HSE06's, which may itself be too narrow."], "on_the_method": {"known_error": "We have no test on crystals of molecules or on bands as narrow as its holes', whose masses depend strongly on the functional, and whose real carriers often hop as small polarons."}}, "run_times": {"this_property": ["r²SCAN+rVV10 single point with band energies, 5 runs (72 atoms, 16 k-points): from 35 s (bands at 23 k-points) to 2.4 min (bands at 320 k-points) on 16 vCPUs (Intel Xeon), summing to 7.5 min.", "BoltzTraP2, band interpolation and Boltzmann transport (72 atoms, 7 bands, 279 irreducible k-points): 3 s on 4 vCPUs (AMD EPYC).", "Together these used 2.0 vCPU-hours."]}}